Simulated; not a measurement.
{"formula": "MnRh2Pt3", "space_group": "C2/c", "property": "orbital make-up of the electronic states", "method": {"name": "r²SCAN, with Löwdin's projections of the states", "program": "our DFT code", "known_error": "In our tests on 61 crystals, our DFT code and VASP agreed within 0.05 eV on a centre and 1 point on a share nine times in ten, but another choice of orbitals often changes a share by 10 to 60% of itself, and typically moves a centre by 0.1 eV, or by 0.3 for an early metal's d and 0.7 for a metal's p."}, "notes": ["Our DFT code projects the states on free atoms' orbitals, made orthogonal by Löwdin's method, and our own script averages over energy, so counts and shares are approximate.", "A shell's centre is the mean energy of the middle 80% of its filled states, over all its element's atoms, and its marks are the means around their 10% and 90% points. Its count includes its share of the bonds, so a formally empty shell has one too.", "Energies are from the Fermi level, and states are counted down to −12 eV. A shell may have gaps between its marks, so its centre is a mean and needn't be a level. Weight in a distant band can pull a mark far out, and the centre too.", "Densities of states are of both spins, and are converged to about 5%, except beside narrow peaks and in dips. Those at the Fermi level are averaged over about 0.1 eV, so beside a steep edge they take in its tail.", "The rest of the states lies in shells that aren't named, such as most elements' outer s, or in no orbital, as between the atoms. Most metals' empty p shells aren't projected on, so their neighbours' counts and shares take in part of that weight.", "These states are calculated without spin–orbit coupling, which would split Pt 5d.", "The remaining notes are on the crystal's structure and ground state.", "r²SCAN can give a metal moments that are too large, or that the real one lacks, and can choose the wrong order."], "structure": {"cell": {"a": 13.436, "b": 5.464, "c": 4.761, "beta": 90.5}, "sites": [["Mn", "4e", 0, 0.1325, 0.25], ["Rh", "8f", 0.166, 0.379, 0.0787], ["Pt", "4e", 0, 0.6328, 0.25], ["Pt", "8f", 0.1641, 0.1241, 0.5837]], "relaxed_in": "r²SCAN", "starting_structure": "a calculated one from the Alexandria database"}, "values": {"filled_shells": {"Mn 3d": {"electrons_per_atom": 5.5, "centre_eV": -2.95, "lower_mark_eV": -5.3, "upper_mark_eV": -1.0}, "Rh 4d": {"electrons_per_atom": 8.2, "centre_eV": -2.72, "lower_mark_eV": -5.6, "upper_mark_eV": -0.6}, "Pt 5d": {"electrons_per_atom": 8.9, "centre_eV": -3.64, "lower_mark_eV": -5.9, "upper_mark_eV": -0.9}}, "states_at_the_fermi_level_per_eV_per_atom": 1.05, "mean_states_per_eV_per_atom_in_ranges_from_the_fermi_level": {"−1.5 to 0 eV": 1.21, "−0.3 to 0 eV": 1.02, "0 to 0.3 eV": 1.0, "0 to 1.5 eV": 0.64}, "shares_at_the_fermi_level_percent": {"Rh 4d": 46, "Pt 5d": 43, "Mn 3d": 4, "the rest": 7}, "states_at_the_fermi_level_per_eV_per_atom_of_its_element": {"Mn 3d": 0.28, "Rh 4d": 1.46, "Pt 5d": 0.89}}, "ground_state": {"method": "r²SCAN", "program": "our DFT code", "energy_above_hull_meV_per_atom": 60, "magnetic_order": "antiferromagnetic"}, "notes_on_the_results": {"notes": ["Within 1.5 eV of the Fermi level the density of states, per eV and atom and averaged over about 0.1 eV, is highest (1.34) at −1.25 eV. Within 1.5 eV of the Fermi level it is lowest (0.37) at +1.00 eV."]}, "run_times": {"this_property": ["Our DFT code, r²SCAN single point with density of states (24 atoms, 160 k-points, 980-point k-mesh for the density of states, spin-polarised): 11 min on 16 vCPUs (Intel Xeon)."]}}